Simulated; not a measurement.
{"formula": "Sr(SH)I", "space_group": "P6_3mc", "property": "relaxed structure and formation energy", "method": {"name": "r²SCAN+rVV10", "program": "dft", "known_error": "On compounds with a large volume per atom in our tests, it missed measured formation enthalpies by 0.06 eV per atom and volumes by 1.7% on average. Its competing phases and elements may have used any of our builds. Put on one zero, their energies agreed within 0.13 meV per atom in nine of ten, but about one magnetic run in fifty ended in another state."}, "notes": ["A learned potential took the relaxation's first steps, and DFT finished it. No distortion of lower symmetry was looked for, except any that an order of spins or orbitals brings, so the crystal may be unstable against one.", "The values with spin–orbit coupling rest on a further run, with no atom moved. All the others leave it out.", "The hull is built from a list of measured and predicted phases of these elements, in the same method. Most of those were relaxed by a learned potential and then loosely by DFT, which in a few left the potential's cell as it was.", "The formation energy leaves out zero-point energy, which matters with so much hydrogen.", "Our list of phases has no other structure of this formula, so none was compared.", "The gap in r²SCAN+rVV10 is typically 20 to 30% too narrow, by our tests.", "With spin–orbit coupling a gap in r²SCAN+rVV10 is usually too narrow, so it needn't be nearer the real one than the gap without."], "structure": {"cell": {"a": 4.896, "c": 11.292}, "sites": [["Sr", "2b", "1/3", "2/3", 0], ["H", "2a", 0, 0, 0.1916], ["S", "2a", 0, 0, 0.0728], ["I", "2b", "1/3", "2/3", 0.3225]], "relaxed_in": "r²SCAN+rVV10", "before_relaxation": {"source": "a calculated one, made by putting other elements into a structure from the Materials Project or the Crystallography Open Database and relaxing it with the learned potential PET-OMat", "space_group": "P6_3mc", "cell": {"a": 4.941, "c": 11.793}, "sites": [["Sr", "2b", "1/3", "2/3", 0], ["H", "2a", 0, 0, 0.1863], ["S", "2a", 0, 0, 0.0719], ["I", "2b", "1/3", "2/3", 0.3284]]}}, "values": {"formation_energy_eV_per_atom": -1.423, "energy_above_hull_meV_per_atom": 0, "cohesive_energy_eV_per_atom": 3.63, "band_gap_eV": 4.22, "gap_is_direct": true, "least_direct_gap_eV": 4.22, "density_g_per_cm3": 3.51, "volume_Å3_per_atom": 29.3, "magnetic_order": "none", "formation_energy_with_spin_orbit_eV_per_atom": -1.416, "band_gap_with_spin_orbit_eV": 4.02, "least_direct_gap_with_spin_orbit_eV": 4.12, "dimensions_of_bonding": 3, "is_polar": true, "nearest_neighbours_Å": {"H–S": 1.34, "Sr–S": 2.94, "H–I": 3.19}, "neighbours": {"Sr": "3 S at 2.94 Å and 4 I (3 at 3.47 and 1 at 3.64 Å)", "H": "1 S at 1.34 Å, facing 3 I at 3.19 Å (S–H···I 118°, beyond van der Waals contact)", "S": "1 H at 1.34 Å and 3 Sr at 2.94 Å", "I": "3 H at 3.19 Å (bonded to other atoms) and 4 Sr (3 at 3.47 and 1 at 3.64 Å)"}, "lowest_mixture_of_other_formulas": [{"formula": "Sr(H2S)(SH)2", "space_group": "Pmc2_1", "share_of_atoms": 0.5, "formation_energy_eV_per_atom": -0.759, "structure_is_by_analogy": true}, {"formula": "SrI2", "space_group": "Pnma", "share_of_atoms": 0.375, "formation_energy_eV_per_atom": -1.944, "structure_is_from": "the Materials Project"}, {"formula": "SrS", "space_group": "Fm-3m", "share_of_atoms": 0.125, "formation_energy_eV_per_atom": -2.489, "structure_is_from": "the Materials Project"}], "energy_above_that_mixture_meV_per_atom": -3}, "notes_on_the_results": {"notes": ["Through its 3 S and 4 I, Sr shares edges with 6 Sr, and corners with 6 Sr.", "The formation energy is relative to fcc Sr (ferromagnetic in r²SCAN+rVV10, unlike the real metal; the moments lower that metal by about 8 meV per Sr atom), H₂ molecules, orthorhombic S₈ and solid I₂.", "No moments survive from a start with parallel spins.", "The band gap is direct, at M."]}, "run_times": {"relaxation_and_ground_state": ["r²SCAN+rVV10 single point, 3 runs (8 atoms): from 12 s (32 k-points) to 14 s (256 k-points) on 4 vCPUs, summing to 39 s.", "r²SCAN+rVV10 relaxation (8 atoms, 50 k-points, 8 steps): 15 s on 4 vCPUs (Intel Xeon 6975P-C).", "r²SCAN+rVV10 single point with band energies, 3 runs (8 atoms, 50 k-points): from 5 s (bands at 17 k-points) to 17 s (bands at 45 k-points) on 4 vCPUs, summing to 33 s.", "r²SCAN+rVV10+SOC single point with band energies, 2 runs (8 atoms, 32 k-points): 10 s (bands at 9 k-points) and 15 s (with a search for the band edges over many further k-points) on 4 vCPUs.", "Together these used 7.5 vCPU-minutes."]}}